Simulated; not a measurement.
{"formula": "Sr2GaAsTe5", "space_group": "Cmc2_1", "property": "refractive index and optical absorption", "method": {"name": "r²SCAN+rVV10 by independent particles, moved to HSE06's gap, without excitons, local fields, phonons or spin–orbit coupling", "program": "dft", "known_error": "In our tests on 54 crystals with direct gaps over 1.2 eV, it missed the refractive index measured below the gap by 3% on average, while Abbe numbers were about a quarter too high, and absorption near the edge was often only half the measured."}, "notes": ["If p, d or f levels of Te form a band edge, spin–orbit coupling mixes them, which can brighten a weak or forbidden transition, though not one that parity forbids.", "The onsets share the error of HSE06's gap. In our tests on 150 semiconductors to which it gave 1 to 4 eV, HSE06 missed the measured gap by 0.3 eV on average, and was up to about 1 eV too narrow in ionic ones.", "The remaining notes are on the crystal's structure and ground state.", "Without spin–orbit coupling, a narrow gap in r²SCAN+rVV10 of a compound of Sb, Te, Hg or Tl can be too wide as well as too narrow."], "caution": "Some of these results are doubtful; see the notes after them.", "values": {"refractive_index_at_long_wavelengths": 3.37, "electronic_permittivity": 11.4, "refractive_index_at_589_nm": 4.98, "refractive_index_at_589_nm_by_polarisation": {"along a": 6.15, "along b": 3.56, "along c": 5.24}, "birefringence_at_long_wavelengths": 0.55, "birefringence_at_589_nm": 2.584, "abbe_number": null, "onset_of_direct_absorption_at_1_per_μm_eV": 1.6, "onset_above_band_gap_eV": 0.4, "onset_of_direct_absorption_at_10_per_μm_eV": 1.93, "direct_absorption_at_589_nm_per_μm": 31, "efficiency_of_an_ideal_solar_cell_0.5_μm_thick_by_direct_absorption_percent": 21.5}, "structure": {"cell": {"a": 4.316, "b": 19.699, "c": 13.385}, "sites": [["Sr", "4a", 0, 0.1104, 0], ["Sr", "4a", 0, 0.1282, 0.377], ["Ga", "4a", 0, 0.4322, 0.2393], ["As", "4a", 0, 0.2173, 0.6601], ["Te", "4a", 0, 0.0496, 0.6264], ["Te", "4a", 0, 0.2782, 0.0186], ["Te", "4a", 0, 0.3075, 0.3136], ["Te", "4a", 0, 0.3521, 0.6857], ["Te", "4a", 0, 0.4984, 0.9033]], "relaxed_in": "r²SCAN+rVV10", "starting_structure": "a calculated one from the Alexandria database"}, "ground_state": {"method": "r²SCAN+rVV10", "program": "dft", "energy_above_hull_meV_per_atom": 33, "magnetic_order": "none"}, "notes_on_the_results": {"notes": ["Every transition is moved up by 0.33 eV, which makes the least direct gap 1.51 eV, as in HSE06. The band gap in HSE06 is 1.21 eV, and without phonons nothing is absorbed between the two.", "The transition across r²SCAN+rVV10's least direct gap, at Γ, is weak: its Kane energy 2|p|²/m is 0.84 eV, as a mean over polarisations (0.00 along a, 2.5 along b and 0.00 along c). The first transition at that point whose mean Kane energy is 1 eV or more lies 0.08 eV higher.", "The polarisations' onsets lie close together: their spread, from where one reaches 1 per μm to where all do, is 0.06 eV.", "Up to 9 eV, the mean ε₂, smoothed by 0.1 eV, has peaks of 13 at 2.2 eV, 15 at 2.7 eV, 14 at 3.6 eV and 9.1 at 5.5 eV.", "Light of 589 nm lies above the direct gap, so the index there is the real part of a complex one, which we haven't tested and which can change fast with the wavelength. The mean index doesn't rise from 656 nm to 486, where it is 4.51 and 4.34, so it has no Abbe number.", "The mean indices, the absorption, its onsets and the efficiency are from n and k averaged over the three principal polarisations, whose permittivities are the eigenvalues of the complex tensor. The electronic permittivity is the mean of those eigenvalues in the static limit, and so needn't be the mean index squared. At 589 nm the three polarisations have indices of 3.56, 5.24 and 6.15, and coefficients 4πk/λ of 3.4, 34 and 55 per μm. Where the polarisations differ much, a real film or powder can be far from their mean, depending on its grains' size and orientation.", "Sunlight (AM1.5G) offers 39.6 mA/cm² above the band gap of 1.21 eV, of which a film 500 nm thick on a mirror, with no reflection at its front, absorbs 25.9 by direct transitions. With only the radiative loss of a perfect absorber with that gap, a film's efficiency would be 21.5%. With so indirect a gap a real film also absorbs with a phonon's help, as silicon does, and could be far more efficient.", "Spin–orbit coupling, which is left out, narrows the least direct gap by 0.19 eV, and may move the onsets by as much."]}, "run_times": {"this_property": ["HSE06 single point with band energies (18 atoms, 24 k-points, bands at 6 k-points): 43 s on 32 vCPUs (AMD EPYC).", "r²SCAN+rVV10 single point with independent-particle optics (18 atoms, 81 k-points, 247 bands, k·p interpolation between the k-points): 88 s on 16 vCPUs (AMD EPYC).", "r²SCAN+rVV10 single point with independent-particle optics (18 atoms, 81 k-points, 1 k-point for the optics, 50 empty bands): 38 s on 16 vCPUs (AMD EPYC).", "Together these used 57 vCPU-minutes."]}}